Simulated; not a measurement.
{"formula": "Rb2Zn3S4", "space_group": "Ibam", "property": "band gap under pressure", "method": {"name": "r²SCAN, from cells of slightly less and more volume with the shape and atoms relaxed, at 0 K", "program": "dft", "known_error": "In our tests of r²SCAN on nine mostly stiff crystals without moments, the gap's dE/d ln V was on average 1.0 eV from the measured one and its dE/dP 7 meV per GPa, though a soft crystal's error per GPa can be many times that."}, "notes": ["The remaining notes are on the crystal's structure and ground state.", "The gap in r²SCAN is typically 20 to 30% too narrow, by our tests."], "values": {"gap_slope_with_pressure_meV_per_GPa": 106, "gap_slope_with_log_volume_eV": -3.42, "least_direct_gap_slope_with_log_volume_eV": -3.42, "hydrostatic_bulk_modulus_GPa": 32.4}, "structure": {"cell": {"a": 5.747, "b": 11.108, "c": 13.54}, "sites": [["Rb", "8j", 0.2337, 0.379, 0], ["Zn", "4a", 0, 0, 0.25], ["Zn", "8g", 0, 0.2754, 0.25], ["S", "16k", 0.2218, 0.1326, 0.1517]], "relaxed_in": "r²SCAN", "starting_structure": "a calculated one from the Materials Project"}, "ground_state": {"method": "r²SCAN", "program": "dft", "energy_above_hull_meV_per_atom": 0, "band_gap_eV": 3.29, "magnetic_order": "none"}, "notes_on_the_results": {"notes": ["With 2% less and more volume (steps of 0.02 in ln V), and the shape and atoms relaxed, the pressure changes by +0.68 and −0.62 GPa, which is a bulk modulus of 32.4 GPa. Each 1% of volume changes a by 0.30%, b by 0.28% and c by 0.42%.", "The r²SCAN gap changes by +69 meV when squeezed and by −68 meV when stretched, so dE/d ln V is −3.42 eV and dE/dP is 105.6 meV per GPa.", "The gap stays direct, so the least direct gap has nearly the same slope."]}, "run_times": {"this_property": ["r²SCAN relaxation in a fixed cell, 6 runs (18 atoms, 135 k-points): from 19 s (2 steps) to 25 s (4 steps) on 16 vCPUs (AMD EPYC), summing to 2.1 min.", "r²SCAN single point with band energies, 3 runs (18 atoms, 24 k-points, bands at 40 k-points): 9 to 13 s each on 16 vCPUs (AMD EPYC), summing to 32 s.", "Together these used 42 vCPU-minutes."]}}